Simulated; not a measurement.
{"series": "Sb in diamond", "what_changes": "the dopant's concentration, and with it the shape of its ordered array", "about": "These values are gathered from the members' own records, and the series may have further members that aren't given here. A pair of members is compared in the methods that have both. The methods disagree on it if two put it in opposite orders, each by more than any stated margin, and it's otherwise too close to tell if one is within that margin. Signs are counted likewise. A percentage is null where the mean size is within the margin. Agreement between methods doesn't show that they're right.", "quantities": [{"quantity": "free electrons for each dopant, with holes negative", "methods_and_checks": ["Plane-wave PAW calculations in VASP 6.6.1 (our patched build) of ordered supercells with the undoped lattice, on r²SCAN's structures (with rVV10 in a layered host), with no spin–orbit coupling. Our own script unfolds their bands onto the host's."], "members": [{"member": "0.781% of the C sites (1.4×10²¹ cm⁻³)", "note": "In HSE06 it mixes so much with the band that its mass is rough.", "HSE06": 1.0, "r²SCAN": 1.0, "TASK": 1.0, "LAK": 1.0}, {"member": "1.56% of the C sites (2.8×10²¹ cm⁻³)", "note": "In HSE06 its effect on the Fermi level is uncertain.", "HSE06": 1.0, "r²SCAN": 1.0, "TASK": 1.0, "LAK": 1.0}, {"member": "3.12% of the C sites (5.5×10²¹ cm⁻³)", "note": "In HSE06, r²SCAN, TASK and LAK its effect on the Fermi level is uncertain.", "HSE06": 1.0, "r²SCAN": 1.0, "TASK": 1.0, "LAK": 1.0}], "agreement": {"margin": 0.15, "all methods": {"on_each_member's_sign": {"agree": 3, "disagree": 0}, "on_each_pair's_order": {"agree": 0, "disagree": 0, "too_close_to_tell": 3}}, "r²SCAN against HSE06": {"on_each_member's_sign": {"agree": 3, "disagree": 0}, "on_each_pair's_order": {"agree": 0, "disagree": 0, "too_close_to_tell": 3}, "mean_difference": 0.0, "mean_absolute_difference_as_percent_of_the_mean_size": 0.0, "mean_absolute_difference_in_changes_between_members_as_percent_of_their_mean_size": null}, "TASK against HSE06": {"on_each_member's_sign": {"agree": 3, "disagree": 0}, "on_each_pair's_order": {"agree": 0, "disagree": 0, "too_close_to_tell": 3}, "mean_difference": 0.0, "mean_absolute_difference_as_percent_of_the_mean_size": 0.0, "mean_absolute_difference_in_changes_between_members_as_percent_of_their_mean_size": null}, "LAK against HSE06": {"on_each_member's_sign": {"agree": 3, "disagree": 0}, "on_each_pair's_order": {"agree": 0, "disagree": 0, "too_close_to_tell": 3}, "mean_difference": 0.0, "mean_absolute_difference_as_percent_of_the_mean_size": 0.0, "mean_absolute_difference_in_changes_between_members_as_percent_of_their_mean_size": null}}}, {"quantity": "the change in the gap between the host's band edges, at the undoped lattice, in eV", "methods_and_checks": ["Plane-wave PAW calculations in VASP 6.6.1 (our patched build) of ordered supercells with the undoped lattice, on r²SCAN's structures (with rVV10 in a layered host), with no spin–orbit coupling. Our own script unfolds their bands onto the host's. None of these functionals has the carriers' dynamical screening, which narrows a real doped crystal's gap, and only the hybrid has part of their exchange. The gap's narrowing by carriers missed our check: for Si in β-Ga₂O₃ and Zn in GaAs, HSE06 gave only about 12% of that inferred from measurements, and the meta-GGAs about 5%. For 11 isovalent dopants in tetrahedral hosts and In₂O₃, HSE06's change of gap, with the lattice free, always had the measured sign, and a median error of 0.02 eV, or 18% (15 to 34% in the meta-GGAs). It missed our check on the differences between one host's dopants. The array's shape matters. For 147 dopants in two shapes of cell, scaled to one concentration, r²SCAN's change of gap differed by a median of 0.012 eV (28% of it), and for one in ten by over 0.04 eV, or more than its own size. The edges are the host's own, at Γ and at 0.73 of the way from Γ to X, and each is the mean of any states that the dopant splits, at one k-point of the cell. Its own states, a split-off one or another valley may lie further into the gap."], "members": [{"member": "0.781% of the C sites (1.4×10²¹ cm⁻³)", "note": "In HSE06 it mixes so much with the band that its mass is rough.", "HSE06": -0.228, "r²SCAN": -0.182, "TASK": -0.178, "LAK": -0.201}, {"member": "1.56% of the C sites (2.8×10²¹ cm⁻³)", "note": "In HSE06 its effect on the Fermi level is uncertain.", "HSE06": -0.408, "r²SCAN": -0.333, "TASK": -0.33, "LAK": -0.366}, {"member": "3.12% of the C sites (5.5×10²¹ cm⁻³)", "note": "In HSE06, r²SCAN, TASK and LAK its effect on the Fermi level is uncertain.", "HSE06": -0.671, "r²SCAN": -0.543, "TASK": -0.538, "LAK": -0.61}], "agreement": {"margin": 0.01, "all methods": {"on_each_member's_sign": {"agree": 3, "disagree": 0}, "on_each_pair's_order": {"agree": 3, "disagree": 0}}, "r²SCAN against HSE06": {"on_each_member's_sign": {"agree": 3, "disagree": 0}, "on_each_pair's_order": {"agree": 3, "disagree": 0}, "mean_difference": 0.083, "mean_absolute_difference_as_percent_of_the_mean_size": 19.1, "mean_absolute_difference_in_changes_between_members_as_percent_of_their_mean_size": 18.5}, "TASK against HSE06": {"on_each_member's_sign": {"agree": 3, "disagree": 0}, "on_each_pair's_order": {"agree": 3, "disagree": 0}, "mean_difference": 0.087, "mean_absolute_difference_as_percent_of_the_mean_size": 20.0, "mean_absolute_difference_in_changes_between_members_as_percent_of_their_mean_size": 18.7}, "LAK against HSE06": {"on_each_member's_sign": {"agree": 3, "disagree": 0}, "on_each_pair's_order": {"agree": 3, "disagree": 0}, "mean_difference": 0.0433, "mean_absolute_difference_as_percent_of_the_mean_size": 9.9, "mean_absolute_difference_in_changes_between_members_as_percent_of_their_mean_size": 7.7}}}, {"quantity": "the change in the gap once the lattice is free, in eV", "methods_and_checks": ["Plane-wave PAW calculations in VASP 6.6.1 (our patched build) of ordered supercells with the undoped lattice, on r²SCAN's structures (with rVV10 in a layered host), with no spin–orbit coupling. Our own script unfolds their bands onto the host's. None of these functionals has the carriers' dynamical screening, which narrows a real doped crystal's gap, and only the hybrid has part of their exchange. The gap's narrowing by carriers missed our check: for Si in β-Ga₂O₃ and Zn in GaAs, HSE06 gave only about 12% of that inferred from measurements, and the meta-GGAs about 5%. For 11 isovalent dopants in tetrahedral hosts and In₂O₃, HSE06's change of gap, with the lattice free, always had the measured sign, and a median error of 0.02 eV, or 18% (15 to 34% in the meta-GGAs). It missed our check on the differences between one host's dopants. The array's shape matters. For 147 dopants in two shapes of cell, scaled to one concentration, r²SCAN's change of gap differed by a median of 0.012 eV (28% of it), and for one in ten by over 0.04 eV, or more than its own size. The edges are the host's own, at Γ and at 0.73 of the way from Γ to X, and each is the mean of any states that the dopant splits, at one k-point of the cell. Its own states, a split-off one or another valley may lie further into the gap. To that is added the undoped host's change of gap, in r²SCAN, under the strain that would free the doped cell."], "members": [{"member": "0.781% of the C sites (1.4×10²¹ cm⁻³)", "note": "In HSE06 it mixes so much with the band that its mass is rough.", "HSE06": -0.287, "r²SCAN": -0.242, "TASK": -0.237, "LAK": -0.261}, {"member": "1.56% of the C sites (2.8×10²¹ cm⁻³)", "note": "In HSE06 its effect on the Fermi level is uncertain.", "HSE06": -0.526, "r²SCAN": -0.451, "TASK": -0.449, "LAK": -0.484}, {"member": "3.12% of the C sites (5.5×10²¹ cm⁻³)", "note": "In HSE06, r²SCAN, TASK and LAK its effect on the Fermi level is uncertain.", "HSE06": -0.91, "r²SCAN": -0.782, "TASK": -0.777, "LAK": -0.849}], "agreement": {"margin": 0.01, "all methods": {"on_each_member's_sign": {"agree": 3, "disagree": 0}, "on_each_pair's_order": {"agree": 3, "disagree": 0}}, "r²SCAN against HSE06": {"on_each_member's_sign": {"agree": 3, "disagree": 0}, "on_each_pair's_order": {"agree": 3, "disagree": 0}, "mean_difference": 0.0827, "mean_absolute_difference_as_percent_of_the_mean_size": 14.4, "mean_absolute_difference_in_changes_between_members_as_percent_of_their_mean_size": 13.3}, "TASK against HSE06": {"on_each_member's_sign": {"agree": 3, "disagree": 0}, "on_each_pair's_order": {"agree": 3, "disagree": 0}, "mean_difference": 0.0867, "mean_absolute_difference_as_percent_of_the_mean_size": 15.1, "mean_absolute_difference_in_changes_between_members_as_percent_of_their_mean_size": 13.3}, "LAK against HSE06": {"on_each_member's_sign": {"agree": 3, "disagree": 0}, "on_each_pair's_order": {"agree": 3, "disagree": 0}, "mean_difference": 0.043, "mean_absolute_difference_as_percent_of_the_mean_size": 7.5, "mean_absolute_difference_in_changes_between_members_as_percent_of_their_mean_size": 5.6}}}, {"quantity": "the Fermi level's depth into the conduction band, in eV", "methods_and_checks": ["Plane-wave PAW calculations in VASP 6.6.1 (our patched build) of ordered supercells with the undoped lattice, on r²SCAN's structures (with rVV10 in a layered host), with no spin–orbit coupling. Our own script unfolds their bands onto the host's. The rise of the absorption edge, or of the Fermi level over the valence edge, missed our check: for 10 donors in oxides and GaN, HSE06's was always above the measured one, by a median of 0.24 eV, or 82%, and the meta-GGAs' by 0.23 to 0.29 eV. It had the right order in 39 of the 41 pairs of one lab's samples that differ by over 0.05 eV. Between two shapes of cell, for 120 donors and acceptors in r²SCAN, the dopant's effect on the Fermi level differed by a median of 0.006 eV (2% of its depth), and for one in ten by over 0.04 eV (9%). Its effect on the mass differed by under 4% of the mass for nine in ten."], "members": [{"member": "0.781% of the C sites (1.4×10²¹ cm⁻³)", "note": "In HSE06 it mixes so much with the band that its mass is rough.", "HSE06": 0.254, "r²SCAN": 0.26, "TASK": 0.281, "LAK": 0.26}, {"member": "1.56% of the C sites (2.8×10²¹ cm⁻³)", "note": "In HSE06 its effect on the Fermi level is uncertain.", "HSE06": 0.394}, {"member": "3.12% of the C sites (5.5×10²¹ cm⁻³)", "note": "In HSE06, r²SCAN, TASK and LAK its effect on the Fermi level is uncertain.", "HSE06": 0.565, "r²SCAN": 0.546, "TASK": 0.58, "LAK": 0.535}], "agreement": {"margin": 0.03, "all methods": {"on_each_member's_sign": {"agree": 2, "disagree": 0}, "on_each_pair's_order": {"agree": 1, "disagree": 0}}, "r²SCAN against HSE06": {"on_each_member's_sign": {"agree": 2, "disagree": 0}, "on_each_pair's_order": {"agree": 1, "disagree": 0}, "mean_difference": -0.0065, "mean_absolute_difference_as_percent_of_the_mean_size": 3.1, "mean_absolute_difference_in_changes_between_members_as_percent_of_their_mean_size": 8.0}, "TASK against HSE06": {"on_each_member's_sign": {"agree": 2, "disagree": 0}, "on_each_pair's_order": {"agree": 1, "disagree": 0}, "mean_difference": 0.021, "mean_absolute_difference_as_percent_of_the_mean_size": 5.1, "mean_absolute_difference_in_changes_between_members_as_percent_of_their_mean_size": 3.9}, "LAK against HSE06": {"on_each_member's_sign": {"agree": 2, "disagree": 0}, "on_each_pair's_order": {"agree": 1, "disagree": 0}, "mean_difference": -0.012, "mean_absolute_difference_as_percent_of_the_mean_size": 4.4, "mean_absolute_difference_in_changes_between_members_as_percent_of_their_mean_size": 11.6}}}, {"quantity": "the electrons' optical mass, in free electron masses", "methods_and_checks": ["Plane-wave PAW calculations in VASP 6.6.1 (our patched build) of ordered supercells with the undoped lattice, on r²SCAN's structures (with rVV10 in a layered host), with no spin–orbit coupling. Our own script unfolds their bands onto the host's. The masses missed our check against measured plasma energies: for 10 pairs of host and dopant, HSE06's median error was 32%, and the meta-GGAs' 19 to 34%. In HSE06, Mo in In₂O₃ got no mass, and counts as a miss. P in Ge was within 1%, Sn in In₂O₃ about 10% too light, C in GaAs 45% too heavy, and Nb in SrTiO₃ 65% too light. Two labs' masses for Al in ZnO themselves differ by a factor of 1.8. Between two shapes of cell, for 120 donors and acceptors in r²SCAN, the dopant's effect on the Fermi level differed by a median of 0.006 eV (2% of its depth), and for one in ten by over 0.04 eV (9%). Its effect on the mass differed by under 4% of the mass for nine in ten."], "members": [{"member": "0.781% of the C sites (1.4×10²¹ cm⁻³)", "note": "In HSE06 it mixes so much with the band that its mass is rough.", "HSE06": 0.421, "r²SCAN": 0.422, "TASK": 0.39, "LAK": 0.419}, {"member": "1.56% of the C sites (2.8×10²¹ cm⁻³)", "note": "In HSE06 its effect on the Fermi level is uncertain.", "HSE06": 0.435}, {"member": "3.12% of the C sites (5.5×10²¹ cm⁻³)", "note": "In HSE06, r²SCAN, TASK and LAK its effect on the Fermi level is uncertain.", "HSE06": 0.503, "r²SCAN": 0.516, "TASK": 0.477, "LAK": 0.508}], "agreement": {"margin": 0.04, "all methods": {"on_each_member's_sign": {"agree": 2, "disagree": 0}, "on_each_pair's_order": {"agree": 1, "disagree": 0}}, "r²SCAN against HSE06": {"on_each_member's_sign": {"agree": 2, "disagree": 0}, "on_each_pair's_order": {"agree": 1, "disagree": 0}, "mean_difference": 0.007, "mean_absolute_difference_as_percent_of_the_mean_size": 1.5, "mean_absolute_difference_in_changes_between_members_as_percent_of_their_mean_size": 14.6}, "TASK against HSE06": {"on_each_member's_sign": {"agree": 2, "disagree": 0}, "on_each_pair's_order": {"agree": 1, "disagree": 0}, "mean_difference": -0.0285, "mean_absolute_difference_as_percent_of_the_mean_size": 6.2, "mean_absolute_difference_in_changes_between_members_as_percent_of_their_mean_size": 6.1}, "LAK against HSE06": {"on_each_member's_sign": {"agree": 2, "disagree": 0}, "on_each_pair's_order": {"agree": 1, "disagree": 0}, "mean_difference": 0.0015, "mean_absolute_difference_as_percent_of_the_mean_size": 0.8, "mean_absolute_difference_in_changes_between_members_as_percent_of_their_mean_size": 8.5}}}, {"quantity": "the electrons' optical mass over that of the undoped host's rigid bands with as many, less one, in %", "methods_and_checks": ["Plane-wave PAW calculations in VASP 6.6.1 (our patched build) of ordered supercells with the undoped lattice, on r²SCAN's structures (with rVV10 in a layered host), with no spin–orbit coupling. Our own script unfolds their bands onto the host's. Between two shapes of cell, for 120 donors and acceptors in r²SCAN, the dopant's effect on the Fermi level differed by a median of 0.006 eV (2% of its depth), and for one in ten by over 0.04 eV (9%). Its effect on the mass differed by under 4% of the mass for nine in ten."], "members": [{"member": "0.781% of the C sites (1.4×10²¹ cm⁻³)", "note": "In HSE06 it mixes so much with the band that its mass is rough.", "HSE06": 4.0, "r²SCAN": 3.0, "TASK": 1.0, "LAK": 2.0}, {"member": "1.56% of the C sites (2.8×10²¹ cm⁻³)", "note": "In HSE06 its effect on the Fermi level is uncertain.", "HSE06": 2.0}, {"member": "3.12% of the C sites (5.5×10²¹ cm⁻³)", "note": "In HSE06, r²SCAN, TASK and LAK its effect on the Fermi level is uncertain.", "HSE06": 8.0, "r²SCAN": 11.0, "TASK": 10.0, "LAK": 10.0}], "agreement": {"margin": 8.0, "all methods": {"on_each_member's_sign": {"agree": 0, "disagree": 0, "too_close_to_tell": 2}, "on_each_pair's_order": {"agree": 0, "disagree": 0, "too_close_to_tell": 1}}, "r²SCAN against HSE06": {"on_each_member's_sign": {"agree": 0, "disagree": 0, "too_close_to_tell": 2}, "on_each_pair's_order": {"agree": 0, "disagree": 0, "too_close_to_tell": 1}, "mean_difference": 1.0, "mean_absolute_difference_as_percent_of_the_mean_size": null, "mean_absolute_difference_in_changes_between_members_as_percent_of_their_mean_size": null}, "TASK against HSE06": {"on_each_member's_sign": {"agree": 0, "disagree": 0, "too_close_to_tell": 2}, "on_each_pair's_order": {"agree": 0, "disagree": 0, "too_close_to_tell": 1}, "mean_difference": -0.5, "mean_absolute_difference_as_percent_of_the_mean_size": null, "mean_absolute_difference_in_changes_between_members_as_percent_of_their_mean_size": null}, "LAK against HSE06": {"on_each_member's_sign": {"agree": 0, "disagree": 0, "too_close_to_tell": 2}, "on_each_pair's_order": {"agree": 0, "disagree": 0, "too_close_to_tell": 1}, "mean_difference": 0.0, "mean_absolute_difference_as_percent_of_the_mean_size": null, "mean_absolute_difference_in_changes_between_members_as_percent_of_their_mean_size": null}}}, {"quantity": "the lattice's mean linear strain over the dopants' density, in Å³", "methods_and_checks": ["r²SCAN in VASP 6.6.1 (our patched build): the stress of an ordered supercell, relaxed at the undoped lattice, over the host's stiffness. Against measured lattices, for 17 dopants in Si, Ge, diamond, GaAs, GaSb and two oxides, the median error in the strain over the dopants' density was 0.25 Å³, or 9%, with every sign right, which passed our check. In those oxides, Nb's in SrTiO₃ was 1% too large, and Sn's in In₂O₃ 37% too small. It has no layered host."], "members": [{"member": "0.781% of the C sites (1.4×10²¹ cm⁻³)", "note": "In HSE06 it mixes so much with the band that its mass is rough.", "r²SCAN": 6.2}, {"member": "1.56% of the C sites (2.8×10²¹ cm⁻³)", "note": "In HSE06 its effect on the Fermi level is uncertain.", "r²SCAN": 6.18}, {"member": "3.12% of the C sites (5.5×10²¹ cm⁻³)", "note": "In HSE06, r²SCAN, TASK and LAK its effect on the Fermi level is uncertain.", "r²SCAN": 6.25}]}]}